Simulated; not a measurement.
{"formula": "Sr2MgReN4", "space_group": "P2_1/m", "property": "electric field gradients and quadrupole couplings", "method": {"name": "r²SCAN", "program": "dft", "known_error": "In our tests on 74 crystals, none a known magnet or with a U, 83 quadrupole couplings lay typically 10% from the measured ones, but small ones can be far off, and in four salts with nearly degenerate d orbitals Fe's Mössbauer splittings were mostly 1.6 to 3 times too large."}, "notes": ["The gradients are for atoms at rest. Vzz is the tensor's principal value of largest size. A coupling is the size of eQVzz/h, for the isotope's tabulated quadrupole moment Q (Stone, IAEA, INDC(NDS)-0833, 2021). A site's number counts its element's sites in the structure's order. The gradients are calculated with harder PAW data than usual, which can change the gradients at elements other than Re by about a tenth.", "Spin–orbit coupling is left out, which can move the gradients at and beside Re. In our tests it moved some heavy elements' by next to nothing, and Bi's in Bi₂Se₃ by over half.", "The remaining notes are on the crystal's structure and ground state.", "r²SCAN can give a metal moments that are too large, or that the real one lacks, and can choose the wrong order."], "caution": "Some of these results are doubtful; see the notes after them.", "values": {"sites": {"Sr1": {"Vzz_1e21_V_per_m2": -4.2, "asymmetry": 0.18, "isotope": "87Sr", "quadrupole_coupling_size_MHz": 30.9, "highest_NQR_line_MHz": 5.14}, "Sr2": {"Vzz_1e21_V_per_m2": -5.1, "asymmetry": 0.36, "isotope": "87Sr", "quadrupole_coupling_size_MHz": 37.6, "highest_NQR_line_MHz": 6.21}, "Mg": {"Vzz_1e21_V_per_m2": 0.47, "asymmetry": 0.34, "isotope": "25Mg", "quadrupole_coupling_size_MHz": 2.27, "highest_NQR_line_MHz": 0.667}, "Re": {"Vzz_1e21_V_per_m2": -14.5, "asymmetry": 0.85, "Vzz_axis": "at 53° to its shortest bond (to N)", "isotope": "187Re", "quadrupole_coupling_size_MHz": 679, "highest_NQR_line_MHz": 184}, "N1": {"Vzz_1e21_V_per_m2": 1.44, "asymmetry": 0.82, "isotope": "14N", "quadrupole_coupling_size_MHz": 0.709, "highest_NQR_line_MHz": 0.678}, "N2": {"Vzz_1e21_V_per_m2": 1.57, "asymmetry": 0.84, "isotope": "14N", "quadrupole_coupling_size_MHz": 0.778, "highest_NQR_line_MHz": 0.747}, "N3": {"Vzz_1e21_V_per_m2": -0.78, "asymmetry": 0.48, "isotope": "14N", "quadrupole_coupling_size_MHz": 0.384, "highest_NQR_line_MHz": 0.334}}}, "structure": {"cell": {"a": 6.227, "b": 5.959, "c": 6.824, "beta": 105.75}, "sites": [["Sr", "2e", 0.2237, 0.25, 0.4299], ["Sr", "2e", 0.2423, 0.25, 0.9361], ["Mg", "2e", 0.6949, 0.25, 0.3009], ["Re", "2e", 0.7172, 0.25, 0.8025], ["N", "2e", 0.8769, 0.25, 0.0779], ["N", "2e", 0.8851, 0.25, 0.6104], ["N", "4f", 0.4686, 0.5047, 0.2459]], "relaxed_in": "r²SCAN", "starting_structure": "a guess, made by putting other elements into another crystal's structure, and relaxing or resizing it with learned potentials"}, "ground_state": {"method": "r²SCAN", "program": "dft", "energy_above_hull_meV_per_atom": 5, "magnetic_order": "antiferromagnetic"}, "notes_on_the_results": {"notes": ["By Löwdin's projections, Re's d orbitals hold 5.15 electrons, and dxy + dx²−y² − (dxz + dyz)/2 − dz² is −0.30, with z along the axis of Vzz. These counts move charge from anions to cations, so they compare only between sites with like neighbours, and to about 0.03 electron. A positive imbalance makes Vzz more positive, but uneven p orbitals, which aren't counted, often outweigh it.", "At Sr1, Sr2, Mg, N1, N2 and N3, a coarser mesh of k-points may change the gradient by up to a quarter, or by 0.04 × 10²¹ V/m² where it is small.", "The gradients are those of the magnetic state, whose order, uneven filling of the orbitals or slight distortion can give a site a gradient or an asymmetry that the structure's symmetry forbids. Where it makes a site's atoms differ, the largest is given. Vzz runs from −0.78 to −0.72 at N3. An NQR line leaves out the hyperfine field of that order, which would split it.", "Where the asymmetry is near 1, Vzz's sign and axis say little.", "The remaining notes are on the crystal's structure and ground state.", "The ground state's bands, in r²SCAN, touch or overlap only slightly, and that functional can close a real gap."]}, "run_times": {"this_property": ["r²SCAN single point with electric field gradients (32 atoms, 252 k-points, spin-polarised, 800 eV cutoff): 7.3 min on 32 vCPUs (Intel Xeon).", "r²SCAN single point with electric field gradients (32 atoms, 144 k-points, spin-polarised, 800 eV cutoff): 7.2 min on 16 vCPUs (Intel Xeon).", "r²SCAN single point (32 atoms, 240 k-points, spin-polarised): 3.7 min on 16 vCPUs (Intel Xeon).", "Together these used 6.8 vCPU-hours."]}}